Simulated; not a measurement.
{"formula": "Sr2Pd5Cu5", "space_group": "Pmmm", "property": "relaxed structure and formation energy", "method": {"name": "r²SCAN", "program": "dft", "known_error": "On alloys and other crystals with few anions or none in our tests, it missed measured formation enthalpies by 0.05 eV per atom and volumes by 1.5% on average. Its competing phases and elements may have used any of our builds. Put on one zero, their energies agreed within 0.13 meV per atom in nine of ten, but about one magnetic run in fifty ended in another state."}, "notes": ["A learned potential took the relaxation's first steps, and DFT finished it. No distortion of lower symmetry was looked for, except any that an order of spins or orbitals brings, so the crystal may be unstable against one.", "The hull is built from a list of measured and predicted phases of these elements, in the same method. Most of those were relaxed by a learned potential and then loosely by DFT, which in a few left the potential's cell as it was.", "In our tests the cohesive energies of 22 transition metals missed by 0.4 eV per atom on average, and a compound carries its elements' errors in proportion.", "The states at the Fermi level are averaged over about 0.1 eV.", "A label such as Sr1 counts that element's sites, in the structure's order.", "The formation energy is relative to fcc Sr (ferromagnetic in r²SCAN, unlike the real metal; the moments lower that metal by about 8 meV per Sr atom), fcc Pd (ferromagnetic in r²SCAN, unlike the real metal; the moments lower that metal by about 10 meV per Pd atom) and fcc Cu."], "caution": "Some of these results are doubtful; see the notes after them.", "structure": {"cell": {"a": 4.04, "b": 5.518, "c": 9.186}, "sites": [["Sr", "1a", 0, 0, 0], ["Sr", "1g", 0, 0.5, 0.5], ["Pd", "1d", 0.5, 0, 0.5], ["Pd", "4v", 0.5, 0.2514, 0.2417], ["Cu", "1f", 0.5, 0.5, 0], ["Cu", "2q", 0, 0, 0.3317], ["Cu", "2r", 0, 0.5, 0.1535]], "relaxed_in": "r²SCAN", "before_relaxation": {"source": "a guess, made by putting other elements into another crystal's structure, and relaxing or resizing it with learned potentials", "space_group": "Pmmm", "cell": {"a": 4.043, "b": 5.521, "c": 9.147}, "sites": [["Sr", "1a", 0, 0, 0], ["Sr", "1g", 0, 0.5, 0.5], ["Pd", "1d", 0.5, 0, 0.5], ["Pd", "4v", 0.5, 0.2511, 0.2413], ["Cu", "1f", 0.5, 0.5, 0], ["Cu", "2q", 0, 0, 0.3323], ["Cu", "2r", 0, 0.5, 0.153]]}}, "values": {"formation_energy_eV_per_atom": -0.372, "energy_above_hull_meV_per_atom": 0, "cohesive_energy_eV_per_atom": 4.0, "band_gap_eV": 0.0, "states_at_fermi_level_per_eV_per_atom": 0.24, "unenhanced_sommerfeld_coefficient_mJ_per_K2_per_mol_of_atoms": 0.57, "density_g_per_cm3": 8.31, "volume_Å3_per_atom": 17.07, "magnetic_order": "none", "dimensions_of_bonding": 3, "is_polar": false, "nearest_neighbours_Å": {"Cu–Cu": 2.46, "Pd–Cu": 2.54, "Sr–Cu": 3.05}, "neighbours": {"Sr1": "10 Cu (2 at 3.05, 4 at 3.10 and 4 at 3.42 Å) and 8 Pd at 3.31 Å", "Sr2": "6 Cu (4 at 3.16 and 2 at 3.18 Å), 12 Pd (8 at 3.40 and 4 at 3.42 Å) and 2 Sr at 4.04 Å", "Pd1": "4 Cu at 2.54 Å, 4 Pd at 2.75 Å and 4 Sr at 3.42 Å [icosahedron]", "Pd2": "5 Cu (2 at 2.57, 2 at 2.59 and 1 at 2.61 Å), 3 Pd (1 at 2.74, 1 at 2.75 and 1 at 2.77 Å) and 4 Sr (2 at 3.31 and 2 at 3.40 Å) [icosahedron]", "Cu1": "4 Cu at 2.46 Å, 4 Pd at 2.61 Å and 4 Sr at 3.42 Å [icosahedron]", "Cu2": "6 Pd (2 at 2.54 and 4 at 2.59 Å), 3 Sr (1 at 3.05 and 2 at 3.16 Å) and 1 Cu at 3.09 Å", "Cu3": "3 Cu (2 at 2.46 and 1 at 2.82 Å), 4 Pd at 2.57 Å and 3 Sr (2 at 3.10 and 1 at 3.18 Å)"}, "lowest_mixture_of_other_formulas": [{"formula": "Sr3Pd7Cu2", "space_group": "R-3m", "share_of_atoms": 0.667, "formation_energy_eV_per_atom": -0.534, "structure_is_from": "Alexandria"}, {"formula": "PdCu8", "space_group": "I4/mmm", "share_of_atoms": 0.25, "formation_energy_eV_per_atom": -0.045, "structure_is_from": "Alexandria"}, {"formula": "Cu", "share_of_atoms": 0.083}], "energy_above_that_mixture_meV_per_atom": -5}, "notes_on_the_results": {"notes": ["Learned potentials relaxed some other structures of this formula and put them higher, and DFT didn't calculate them, so one may still be lower.", "The relaxed crystal is itself among the listed phases, one built by analogy with a form of Eu₂Ni₅Cu₅.", "No lower state came from starting with parallel spins."]}, "run_times": {"relaxation_and_ground_state": ["The learned potential PET-MAD, first guess at the structure, which DFT may not use (12 atoms): 16 s on 4 vCPUs (AMD EPYC).", "r²SCAN single point, 5 runs (12 atoms): from 7 s (150 k-points, light settings) to 18 s (432 k-points) on 4 vCPUs (AMD EPYC), summing to 61 s.", "r²SCAN relaxation (12 atoms, 180 k-points, 4 steps): 11 s on 16 vCPUs (Intel Xeon).", "r²SCAN single point with band energies (12 atoms, 210 k-points, bands at 209 k-points): 19 s on 16 vCPUs (Intel Xeon).", "Together these used 13 vCPU-minutes."]}}